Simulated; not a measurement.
{"material": "RuAl(110) on WSi₂(101) (molybdenum disilicide structure)", "family": "metal films on ceramics with which they would react", "design": {"metal": "RuAl(110)", "substrate": "WSi2(101)"}, "interface": "RuAl(110) on WSi₂(101) (molybdenum disilicide structure)", "metal_structure": "caesium chloride", "model": "A clean film on a clean face, at 0 K. It is strained to a common cell with at least six of its atoms to a layer, and never to a smaller one or a multiple of that, even where the two lattices match, so it usually meets the face at many different sites. The work of adhesion is the work to part them, or twice the metal's surface energy if that is less. The contact angle follows from it by the Young–Dupré equation.", "method": "r²SCAN+rVV10 with PAW at 450 eV, in the DFT code. The learned potential PET-MAD searched for the face's reconstruction and the film's placing, and DFT relaxed the lowest that it found, with the ceramic's lower half held and the film's outer layers rigid. There is no dipole correction. Each material's crystal and surface energy, and an insulator's band edges, were calculated once beforehand, and aren't among this design's timed runs.", "check_against_measurements": {"summary": "This method failed its check. On 45 pairs that would react, changes in the work of adhesion were 1.3 J/m² from those of liquid drops, mostly read at second hand, where 0.45 was allowed and predicting none gives 0.94. Under half of the large changes had the right sign. The drops' works were divided by 0.78, for temperature. A real drop lies on the products of its reaction, while this film lies on the unreacted crystal. The angle was not scored, and the height and any barrier are unchecked.", "properties": {}}, "known_limit": "The work to part is the strained film's, while the metal's surface energy is the unstrained one. The contact angle, the cap on the work of adhesion and any interface energy therefore mix the two, and may be biased where the strain changes the film's area by over 5%, as it does in this cell. The size of that bias wasn't calculated.", "warnings": ["The film is perfectly ordered, and none of its elements is let gather at a face. Its contact angle is only formal."], "work_of_adhesion_J_per_m2": 3.9, "work_to_part_J_per_m2": 3.9, "work_to_part_before_sides_relax_J_per_m2": 4.09, "work_to_part_by_PET_MAD_J_per_m2": 3.61, "given_back_as_sides_relax_J_per_m2": {"film": 0.07, "ceramic": 0.13}, "contact_angle_degrees": 64, "metal_surface_energy_J_per_m2": 2.7, "ceramic_surface_energy_mean_of_both_faces_J_per_m2": 2.57, "first_layer_above_highest_ceramic_atom_angstrom": 1.88, "first_layer_to_nearest_ceramic_atom": {"Al–Si": {"least_angstrom": 2.47, "mean_angstrom": 2.61, "film_atoms": 8, "film_atoms_near_the_least": 8, "near_means_within_angstrom": 0.35}, "Al–W": {"least_angstrom": 3.06, "mean_angstrom": 3.17, "film_atoms": 8, "film_atoms_near_the_least": 8, "near_means_within_angstrom": 0.35}, "Ru–Si": {"least_angstrom": 2.23, "mean_angstrom": 2.32, "film_atoms": 8, "film_atoms_near_the_least": 8, "near_means_within_angstrom": 0.35}, "Ru–W": {"least_angstrom": 3.06, "mean_angstrom": 3.17, "film_atoms": 8, "film_atoms_near_the_least": 8, "near_means_within_angstrom": 0.35}}, "in_the_top_angstrom_of_a_cell_of_the_bare_face": "1 Si and 1 W", "area_angstrom2": 94.6, "film_principal_strains": [0.001, -0.0579], "angle_as_laid_between_film_shortest_in_plane_bond_and_face_shortest_repeat_degrees": 56.4, "k_mesh": [3, 2, 1], "crystals": ["WSi₂ is indexed in I4/mmm, with a = 3.205 Å, c = 7.796 Å, as DFT relaxed it. It started from the Crystallography Open Database's entry 1532195, which PET-MAD relaxed first.", "RuAl is indexed in Pm-3m, with a = 2.977 Å, as DFT relaxed it. It started from the Crystallography Open Database's entry 1527371, which PET-MAD relaxed first."], "structure_relaxed_by_PET_MAD": {"cell_angstrom": [[-7.878, 2.996, 0.0], [-0.049, -11.984, 0.0], [0.0, 0.0, 27.07]], "elements": ["Si", "Si", "Si", "Si", "Si", "Si", "Si", "W", "W", "W", "W", "W", "W", "W", "Si", "Si", "Si", "Si", "Si", "Si", "Si", "Si", "Si", "Si", "Si", "Si", "Si", "Si", "W", "W", "W", "W", "W", "W", "W", "Si", "Si", "Si", "Si", "Si", "Si", "Si", "Si", "Si", "Si", "Si", "Si", "Si", "Si", "W", "W", "W", "W", "W", "W", "W", "Si", "Si", "Si", "Si", "Si", "Si", "Si", "Al", "Al", "Al", "Al", "Al", "Al", "Al", "Al", "Ru", "Ru", "Ru", "Ru", "Ru", "Ru", "Ru", "Ru", "Al", "Al", "Al", "Al", "Al", "Al", "Al", "Al", "Ru", "Ru", "Ru", "Ru", "Ru", "Ru", "Ru", "Ru", "Al", "Al", "Al", "Al", "Al", "Al", "Al", "Al", "Ru", "Ru", "Ru", "Ru", "Ru", "Ru", "Ru", "Ru", "Al", "Al", "Al", "Al", "Al", "Al", "Al", "Al", "Ru", "Ru", "Ru", "Ru", "Ru", "Ru", "Ru", "Ru"], "positions_angstrom": [[-6.684, -7.746, 5.5], [-5.544, -4.75, 5.5], [-2.175, -7.746, 5.5], [-4.405, -1.754, 5.5], [-1.035, -4.75, 5.5], [-3.314, -10.742, 5.5], [-7.774, 1.242, 5.5], [-4.464, -6.877, 6.45], [-3.324, -3.881, 6.45], [-7.833, -3.881, 6.45], [-2.185, -0.885, 6.45], [-6.694, -0.885, 6.45], [-1.094, -9.873, 6.45], [-5.554, 2.111, 6.45], [-6.75, -6.007, 7.328], [-5.611, -3.011, 7.328], [-2.241, -6.007, 7.328], [-4.471, -0.015, 7.328], [-1.102, -3.011, 7.328], [-3.381, -9.003, 7.328], [-7.841, 2.981, 7.328], [-5.631, -8.147, 8.339], [-4.492, -5.151, 8.339], [-1.122, -8.147, 8.339], [-3.353, -2.155, 8.339], [-7.862, -2.155, 8.339], [-2.213, 0.842, 8.339], [-6.722, 0.842, 8.339], [-3.37, -7.292, 9.342], [-2.23, -4.296, 9.342], [-6.739, -4.296, 9.342], [-1.091, -1.3, 9.342], [-5.6, -1.3, 9.342], [-7.878, -7.292, 9.342], [-4.46, 1.696, 9.342], [-5.632, -6.424, 10.368], [-4.491, -3.441, 10.356], [-1.12, -6.431, 10.357], [-3.338, -0.448, 10.317], [-7.868, -0.447, 10.367], [-2.247, -9.431, 10.319], [-6.728, 2.558, 10.358], [-4.49, -8.567, 11.28], [-3.332, -5.542, 11.335], [-7.863, -5.608, 11.344], [-2.199, -2.57, 11.343], [-6.736, -2.633, 11.333], [-1.069, 0.405, 11.33], [-5.588, 0.399, 11.276], [-6.773, -7.738, 12.316], [-5.641, -4.733, 12.317], [-2.27, -7.731, 12.223], [-4.484, -1.704, 12.218], [-1.116, -4.697, 12.323], [-3.35, 1.273, 12.19], [-7.848, 1.291, 12.316], [-4.472, -6.835, 13.081], [-3.406, -3.7, 13.243], [-0.134, -6.961, 13.24], [-2.311, -0.768, 13.228], [-6.717, -0.904, 13.066], [-1.269, -9.885, 13.228], [-5.546, 2.108, 13.026], [-8.733, 1.791, 15.196], [-12.661, 3.293, 15.037], [-9.727, -0.844, 15.212], [-13.627, 0.663, 15.087], [-10.685, -3.456, 15.1], [-6.764, -4.923, 15.209], [-11.706, -6.061, 15.04], [-7.775, -7.549, 15.196], [-10.21, 3.869, 15.058], [-6.31, 2.383, 15.096], [-11.22, 1.178, 15.082], [-7.295, -0.242, 15.132], [-12.216, -1.457, 15.216], [-8.222, -2.808, 15.224], [-13.226, -3.998, 15.147], [-9.222, -5.435, 15.086], [-10.722, 2.555, 17.273], [-6.779, 1.069, 17.313], [-11.711, -0.074, 17.315], [-7.765, -1.538, 17.362], [-12.719, -2.71, 17.361], [-8.763, -4.18, 17.32], [-13.716, -5.317, 17.318], [-9.771, -6.801, 17.274], [-8.266, 3.126, 17.322], [-12.19, 4.617, 17.269], [-9.259, 0.497, 17.327], [-13.178, 2.006, 17.279], [-10.245, -2.145, 17.326], [-6.291, -3.604, 17.324], [-11.241, -4.76, 17.282], [-7.309, -6.235, 17.327], [-8.746, 1.805, 19.465], [-12.685, 3.303, 19.465], [-9.743, -0.817, 19.465], [-13.682, 0.681, 19.465], [-10.74, -3.438, 19.465], [-6.8, -4.936, 19.465], [-11.736, -6.06, 19.465], [-7.797, -7.558, 19.465], [-10.217, 3.865, 19.465], [-6.278, 2.367, 19.465], [-11.214, 1.243, 19.465], [-7.274, -0.255, 19.465], [-12.211, -1.378, 19.465], [-8.271, -2.876, 19.465], [-13.208, -4.0, 19.465], [-9.268, -5.498, 19.465], [-10.715, 2.554, 21.57], [-6.776, 1.056, 21.57], [-11.712, -0.068, 21.57], [-7.773, -1.566, 21.57], [-12.709, -2.689, 21.57], [-8.77, -4.187, 21.57], [-13.706, -5.311, 21.57], [-9.767, -6.809, 21.57], [-8.247, 3.116, 21.57], [-12.186, 4.614, 21.57], [-9.244, 0.494, 21.57], [-13.183, 1.992, 21.57], [-10.241, -2.127, 21.57], [-6.302, -3.625, 21.57], [-11.238, -4.749, 21.57], [-7.299, -6.247, 21.57]]}, "structure_relaxed_by_DFT": {"cell_angstrom": [[-7.878, 2.996, 0.0], [-0.049, -11.984, 0.0], [0.0, 0.0, 27.07]], "elements": ["Si", "Si", "Si", "Si", "Si", "Si", "Si", "W", "W", "W", "W", "W", "W", "W", "Si", "Si", "Si", "Si", "Si", "Si", "Si", "Si", "Si", "Si", "Si", "Si", "Si", "Si", "W", "W", "W", "W", "W", "W", "W", "Si", "Si", "Si", "Si", "Si", "Si", "Si", "Si", "Si", "Si", "Si", "Si", "Si", "Si", "W", "W", "W", "W", "W", "W", "W", "Si", "Si", "Si", "Si", "Si", "Si", "Si", "Al", "Al", "Al", "Al", "Al", "Al", "Al", "Al", "Ru", "Ru", "Ru", "Ru", "Ru", "Ru", "Ru", "Ru", "Al", "Al", "Al", "Al", "Al", "Al", "Al", "Al", "Ru", "Ru", "Ru", "Ru", "Ru", "Ru", "Ru", "Ru", "Al", "Al", "Al", "Al", "Al", "Al", "Al", "Al", "Ru", "Ru", "Ru", "Ru", "Ru", "Ru", "Ru", "Ru", "Al", "Al", "Al", "Al", "Al", "Al", "Al", "Al", "Ru", "Ru", "Ru", "Ru", "Ru", "Ru", "Ru", "Ru"], "positions_angstrom": [[-6.684, -7.746, 5.5], [-5.544, -4.75, 5.5], [-2.175, -7.746, 5.5], [-4.405, -1.754, 5.5], [-1.035, -4.75, 5.5], [-3.314, -10.742, 5.5], [-7.774, 1.242, 5.5], [-4.464, -6.877, 6.45], [-3.324, -3.881, 6.45], [-7.833, -3.881, 6.45], [-2.185, -0.885, 6.45], [-6.694, -0.885, 6.45], [-1.094, -9.873, 6.45], [-5.554, 2.111, 6.45], [-6.75, -6.007, 7.328], [-5.611, -3.011, 7.328], [-2.241, -6.007, 7.328], [-4.471, -0.015, 7.328], [-1.102, -3.011, 7.328], [-3.381, -9.003, 7.328], [-7.841, 2.981, 7.328], [-5.631, -8.147, 8.339], [-4.492, -5.151, 8.339], [-1.122, -8.147, 8.339], [-3.353, -2.155, 8.339], [-7.862, -2.155, 8.339], [-2.213, 0.842, 8.339], [-6.722, 0.842, 8.339], [-3.37, -7.292, 9.342], [-2.23, -4.296, 9.342], [-6.739, -4.296, 9.342], [-1.091, -1.3, 9.342], [-5.6, -1.3, 9.342], [-7.878, -7.292, 9.342], [-4.46, 1.696, 9.342], [-5.627, -6.428, 10.344], [-4.487, -3.444, 10.343], [-1.113, -6.43, 10.344], [-3.334, -0.448, 10.307], [-7.86, -0.446, 10.344], [-2.243, -9.434, 10.308], [-6.722, 2.556, 10.33], [-4.494, -8.571, 11.287], [-3.328, -5.531, 11.35], [-7.866, -5.615, 11.354], [-2.197, -2.565, 11.353], [-6.74, -2.646, 11.35], [-1.069, 0.404, 11.335], [-5.589, 0.402, 11.284], [-6.775, -7.741, 12.3], [-5.648, -4.743, 12.31], [-2.273, -7.729, 12.199], [-4.49, -1.705, 12.198], [-1.117, -4.69, 12.31], [-3.354, 1.274, 12.177], [-7.848, 1.292, 12.3], [-4.477, -6.862, 13.028], [-3.422, -3.702, 13.234], [-0.147, -6.952, 13.234], [-2.309, -0.773, 13.206], [-6.71, -0.888, 13.022], [-1.263, -9.881, 13.206], [-5.549, 2.108, 13.001], [-8.754, 1.803, 15.177], [-12.675, 3.298, 15.025], [-9.766, -0.824, 15.194], [-13.64, 0.668, 15.063], [-10.697, -3.447, 15.07], [-6.808, -4.906, 15.192], [-11.721, -6.055, 15.027], [-7.801, -7.542, 15.177], [-10.234, 3.879, 15.039], [-6.323, 2.389, 15.073], [-11.248, 1.187, 15.056], [-7.316, -0.239, 15.081], [-12.257, -1.462, 15.208], [-8.247, -2.772, 15.215], [-13.245, -3.98, 15.087], [-9.251, -5.42, 15.058], [-10.755, 2.57, 17.244], [-6.821, 1.083, 17.28], [-11.746, -0.056, 17.286], [-7.806, -1.515, 17.344], [-12.763, -2.697, 17.341], [-8.8, -4.166, 17.289], [-13.756, -5.296, 17.282], [-9.804, -6.786, 17.244], [-8.303, 3.141, 17.292], [-12.231, 4.634, 17.238], [-9.3, 0.512, 17.298], [-13.22, 2.025, 17.244], [-10.292, -2.135, 17.293], [-6.331, -3.579, 17.292], [-11.285, -4.743, 17.246], [-7.348, -6.215, 17.297], [-8.78, 1.822, 19.42], [-12.719, 3.32, 19.42], [-9.777, -0.8, 19.42], [-13.716, 0.698, 19.42], [-10.774, -3.421, 19.42], [-6.835, -4.919, 19.42], [-11.771, -6.043, 19.42], [-7.832, -7.541, 19.42], [-10.251, 3.882, 19.42], [-6.312, 2.384, 19.42], [-11.248, 1.26, 19.42], [-7.309, -0.238, 19.42], [-12.245, -1.361, 19.42], [-8.306, -2.86, 19.42], [-13.242, -3.983, 19.42], [-9.303, -5.481, 19.42], [-10.75, 2.571, 21.526], [-6.81, 1.073, 21.526], [-11.747, -0.051, 21.526], [-7.808, -1.549, 21.526], [-12.744, -2.672, 21.526], [-8.804, -4.17, 21.526], [-13.741, -5.294, 21.526], [-9.801, -6.792, 21.526], [-8.282, 3.133, 21.526], [-12.221, 4.631, 21.526], [-9.279, 0.511, 21.526], [-13.218, 2.009, 21.526], [-10.276, -2.11, 21.526], [-6.336, -3.608, 21.526], [-11.272, -4.732, 21.526], [-7.333, -6.23, 21.526]]}, "notes_on_the_results": {"warnings": ["By PET-MAD's energies of known phases, these two would react, by 0.08 eV an atom. This is their contact before any new phase has grown."]}, "run_times": ["search of a film's placings with PET-MAD (127 atoms): 80 s on 16 vCPUs (AMD EPYC).", "r²SCAN+rVV10 relaxation of a slab, 5 runs (63 to 127 atoms): 46 to 176 s each on 16 vCPUs (AMD EPYC, Intel Xeon)."]}